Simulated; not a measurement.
{"reaction": "[Ru(NH₃)₅(H₂O)]³⁺ + NH₃ ⇌ [Ru(NH₃)₆]³⁺ + H₂O", "what": "Binding of NH₃, to give Ru(III) with 6 × ammonia, at a net charge of +3", "ligand": {"name": "ammonia", "as_a_neutral_molecule": "NH₃", "SMILES_without_its_movable_protons,_and_with_its_donors_numbered": "[NH3:1]"}, "about": "An equilibrium in water at 25 °C and infinite dilution, of the sort that decides what wet etches, cleans and polishes dissolve and keep in solution. A complex here has one central atom, and is given in its lowest form found, with whatever number of bound waters that has. Ions and ligands are crossed to fill series, so many of these species would really precipitate, polymerise or react further, or form too slowly to be seen, and none of that is considered.", "series": ["Binding of NH₃, to give M(III) with 6 × ammonia, at a net charge of +3", "Binding of L, with a charge of 0, to give Ru(III) with 6 × L, at a net charge of +3", "Binding of NH₃, to give Ru(III) with n × ammonia, at a net charge of +3"], "method": {"solvent": "There are two models of the water, both inside a continuum. The fuller one gives each solute 12 explicit outer waters, beyond any that are bound to its centre. The other has no outer waters. The continuum has no hydrogen bonds, and hydrates small or highly charged ions too weakly, so without outer waters a reaction that neutralises charge is often too favourable by many powers of ten.", "structures": "The learned potential OrbMol-v2, with a cheap continuum and corrections from DFT, searched the number of bound waters, the donors, the protons' places, the shape and the conformation. The lowest forms were then relaxed in B3LYP-D4 by PySCF, in C-PCM water with SMD's radii, with def2-SVP on H to F, def2-TZVP on heavier atoms (less the main groups' f functions), and diffuse functions on N, chalcogens and halogens. They were ranked by their free energy in ωB97M-V, the main method, less 8 kJ/mol for each bound water, which is our estimate of its gain from outer waters. The lowest was given outer waters, as were any close second and any likely form with one or two more bound waters, which may last only among outer ones. The lowest of those was then taken, by that method and the potential's vibrations, or by DFT's own where those were in doubt. It's used in every method. The model with no outer waters uses the form from which that cluster was begun, which needn't be its own lowest. Except under its clusters, a species is described below as it is with no outer waters.", "outer_waters": "The learned potential searched about 250 arrangements of the outer waters on that form, and B3LYP-D4 relaxed the whole of the likeliest cluster in which the solute keeps its protons and ligands. Its vibrations are from one-sided differences of DFT's forces, less the potential's estimate of their anharmonic error. A solute X has the chemical potential of X(H₂O)₁₂, less that of (H₂O)₁₂ at a twelfth of the liquid's concentration. One minimum so stands for the liquid's many arrangements. Bound waters may come off as it relaxes, which leaves more than 12 outer ones, and those further ones are subtracted at water's own chemical potential. The solute's conformation isn't searched again among the waters, so it may keep an inner hydrogen bond that they would really open. A free ligand, or an ion with only water's ligands, usually has the mean of two or three independent searches. Any CCSD(T) value with outer waters is ωB97M-V's, plus what CCSD(T) changes in the reaction without them, in which each proton is for this counted as H₃O⁺ less H₂O. There is none if a species has another form among the waters.", "free_energies": "All methods share the terms for nuclear motion: a rigid rotor with B3LYP-D4's unscaled harmonic vibrations, from differences of its forces, with Grimme's free-rotor entropy for modes under about 100 cm⁻¹. Small imaginary wavenumbers, which waters' nearly free turns often give, count as real. The terms include the spin's multiplicity and the symmetry number, which for a complex and its clusters is that of its donors on the nearest ideal polyhedron, halved if it's chiral and its ligand isn't. A linear complex has the whole molecule's, if that is larger. Other forms, conformers and orbital degeneracy aren't counted. Solutes are at 1 mol/L, and water is the pure liquid.", "energies": "Final energies are single points by PySCF, in the def2-TZVPD basis with density fitting, in SMD's continuum of water at 25 °C, with SMD18's radii for Br and I and at least 2 Å for each metal. Elements past Kr have def2's scalar-relativistic core potentials, and there is no other relativity, no spin–orbit coupling and no counterpoise correction. The second continuum is C-PCM, with 1.2 times the van der Waals radii (1.32 Å for H, and at least 2.4 Å for metals) and no surface tensions. The values in a vacuum are on the same structures. There most ions with two or more negative charges don't bind their last electrons, which only the basis holds in. Open shells are unrestricted. Several fillings of the centre's open shell were tried where its levels lie close.", "water": "With outer waters, a water molecule's chemical potential is the step from (H₂O)₁₂ to (H₂O)₁₃, by the means of about 16 searches of each. Without them, it's that of one molecule in the continuum, at 55.34 mol/L.", "properties": "Charges, spins and Wiberg's bond orders are of ωB97M-V's orbitals in SMD, in intrinsic atomic orbitals that are built on the free atoms' Hartree–Fock orbitals. The frontier levels are that calculation's too, where the lowest empty one is often a diffuse state, and the dipole is about the centre of mass.", "tests": "Of 464 species that were searched again with twice the starts, 13 came out over 14 kJ/mol lower with outer waters, which is 2.5 powers of ten in a constant, and 13 as much higher. The largest fall was 25 kJ/mol. Of 925 searches of outer waters on ions that had several, 1 ended over 25 kJ/mol above their middle one, or the lower of two. Such a stray is left out, but wouldn't be noticed in a complex with a ligand, which nearly always has only one. In 189 reactions with no outer waters, ωB97M-V/def2-QZVPPD was 2.9 kJ/mol from the main method on average (4.2% of their free energies' mean size). In 189 reactions with no outer waters, ωB97M-V by Psi4 was 0.9 kJ/mol from the main method on average (1.3% of their free energies' mean size).", "runs": "The runs below include those on rival forms, whose warnings needn't apply to the forms that are used."}, "results": [{"model": "with 12 outer waters", "equation": "[Ru(NH₃)₅(H₂O)]³⁺ + NH₃ ⇌ [Ru(NH₃)₆]³⁺ + H₂O", "known_error": "Against 553 binding constants that were measured, or follow from measured constants, ωB97M-V's values with 12 outer waters were 2.5 powers of ten off on average (50% of their mean size), with a mean error of +1.8. The other methods' average misses were: PBE0-D3(BJ) 3.3, r²SCAN-D4 2.9, CCSD(T) 2.5 (on 131). Between like-charged cases that differ only in the ion or the ligand, the 2741 changes were off by 67% of their measured mean size, and 92% of the 1754 of a power of ten or more had the right sign. Within one oxidation state, the 2708 changes were off by 67% of their measured mean size, and 92% of the 1736 of a power of ten or more had the right sign. The check of ωB97M-V, whose marks were 2 powers of ten, 50% and 85%, was missed. For the 270 with a ligand that we class, like this one, as binding by one donor, the mean error was +0.3, with a standard deviation of 1.9. For the 23 with this ligand, the mean error was +1.3, with a standard deviation of 1.1. Too few have this case's charges or this ion to give an error for those.", "scatter": "Independent searches of one solute's outer waters scatter by about 6 kJ/mol, which here is a standard deviation of about 1.5 in the value.", "log₁₀ K of binding": {"ωB97M-V": 6.1, "PBE0-D3(BJ)": 6.3, "r²SCAN-D4": 4.6}, "agreement": "The 3 methods agree in sign, and span 1.7, or 28% of ωB97M-V's value. They share the structures and the model of the water, whose errors aren't in that spread."}, {"model": "with no outer waters", "equation": "[Ru(NH₃)₅(H₂O)]³⁺ + NH₃ ⇌ [Ru(NH₃)₆]³⁺ + H₂O", "known_error": "Against 553 binding constants that were measured, or follow from measured constants, ωB97M-V's values with no outer waters were 9.3 powers of ten off on average (185% of their mean size), with a mean error of +9.3. The other methods' average misses were: PBE0-D3(BJ) 10.0, r²SCAN-D4 10.1, LC-ωPBE-D3(BJ) 10.4, CCSD(T) 9.1 (on 188). Between like-charged cases that differ only in the ion or the ligand, the 2741 changes were off by 121% of their measured mean size, and 93% of the 1754 of a power of ten or more had the right sign. Within one oxidation state, the 2708 changes were off by 120% of their measured mean size, and 93% of the 1736 of a power of ten or more had the right sign. The check of ωB97M-V, whose marks were 2 powers of ten, 50% and 85%, was missed. For the 270 with a ligand that we class, like this one, as binding by one donor, the mean error was +6.9, with a standard deviation of 5.1. For the 23 with this ligand, the mean error was +3.0, with a standard deviation of 1.5. Too few have this case's charges or this ion to give an error for those.", "log₁₀ K of binding": {"ωB97M-V": 7.6, "PBE0-D3(BJ)": 8.6, "r²SCAN-D4": 7.7, "LC-ωPBE-D3(BJ)": 8.6}, "agreement": "The 4 methods agree in sign, and span 1.0, or 13% of ωB97M-V's value. They share the structures and the model of the water, whose errors aren't in that spread.", "in_another_continuum": {"ωB97M-V in C-PCM": 7.6}}], "free_energy's_parts_kJ_per_mol": {"ωB97M-V energy in a vacuum": -64.4, "ωB97M-V SMD solvation": 2.7, "B3LYP-D4 nuclear motion, with spin and symmetry": 18.6, "total with no outer waters": -43.1, "ωB97M-V change to the model with outer waters": 8.1, "total with 12 outer waters": -35.1}, "species": [{"species": "[Ru(NH₃)₅(H₂O)]³⁺", "spin": "doublet", "spins_tried": ["doublet"], "ωB97M-V_⟨S²⟩": 0.754, "coordination_number": 6, "shape": "octahedral", "opposite_each_other": ["H₂O and NH₃", "NH₃ and NH₃", "NH₃ and NH₃"], "bonds_to_the_centre": [{"donor": "NH₃", "B3LYP-D4_lengths_Å": [2.079, 2.116, 2.117, 2.118, 2.118], "ωB97M-V_bond_orders": [0.48, 0.41, 0.41, 0.41, 0.41]}, {"donor": "H₂O", "B3LYP-D4_lengths_Å": [2.071], "ωB97M-V_bond_orders": [0.34]}], "ωB97M-V_charges_e": {"Ru": 1.26, "NH₃, on average": 0.3, "H₂O": 0.23}, "ωB97M-V_spin_on_the_centre": 1.01, "most_positive_proton": {"on": "O", "ωB97M-V_charge_e": 0.453, "B3LYP-D4_bond_length_Å": 0.973}, "ωB97M-V_levels_eV": {"highest filled": -10.063, "lowest empty": -1.388}, "ωB97M-V_dipole_D": 1.18, "ωB97M-V_SMD_solvation_energy_kJ_per_mol": -1813.5, "B3LYP-D4_zero_point_energy_kJ_per_mol": 585.5, "symmetry_number": 4, "searched": {"relaxations by the learned potential": 660, "constitutions ranked by DFT": 8, "forms that DFT began to relax": 10}, "its_clusters_with_outer_waters": [{"hydrogen_bonds_given_to_the_outer_waters": 12, "hydrogen_bonds_taken_from_them": 1, "ωB97M-V_charge_on_them_e": 0.46, "B3LYP-D4_bonds_to_the_centre_Å": {"NH₃": [2.079, 2.114, 2.117, 2.126, 2.131], "H₂O": [2.077]}, "ωB97M-V_chemical_potential_less_that_with_no_outer_waters_kJ_per_mol": -12.2}]}, {"species": "NH₃", "spin": "singlet", "most_positive_proton": {"on": "N", "ωB97M-V_charge_e": 0.304, "B3LYP-D4_bond_length_Å": 1.023}, "ωB97M-V_most_negative_donor's_charge_e": -0.91, "ωB97M-V_levels_eV": {"highest filled": -10.225, "lowest empty": 1.528}, "ωB97M-V_dipole_D": 2.06, "ωB97M-V_SMD_solvation_energy_kJ_per_mol": -13.8, "B3LYP-D4_zero_point_energy_kJ_per_mol": 88.7, "symmetry_number": 3, "searched": {"relaxations by the learned potential": 88, "constitutions ranked by DFT": 1, "forms that DFT began to relax": 1}, "its_clusters_with_outer_waters": [{"hydrogen_bonds_given_to_the_outer_waters": 0, "hydrogen_bonds_taken_from_them": 1, "ωB97M-V_charge_on_them_e": -0.11, "ωB97M-V_chemical_potential_less_that_with_no_outer_waters_kJ_per_mol": 13.4}, {"hydrogen_bonds_given_to_the_outer_waters": 0, "hydrogen_bonds_taken_from_them": 1, "ωB97M-V_charge_on_them_e": -0.12, "ωB97M-V_chemical_potential_less_that_with_no_outer_waters_kJ_per_mol": 7.4}, {"hydrogen_bonds_given_to_the_outer_waters": 1, "hydrogen_bonds_taken_from_them": 1, "ωB97M-V_charge_on_them_e": -0.1, "ωB97M-V_chemical_potential_less_that_with_no_outer_waters_kJ_per_mol": 12.0}]}, {"species": "[Ru(NH₃)₆]³⁺", "spin": "doublet", "spins_tried": ["doublet"], "ωB97M-V_⟨S²⟩": 0.754, "coordination_number": 6, "shape": "octahedral", "bonds_to_the_centre": [{"donor": "NH₃", "B3LYP-D4_lengths_Å": [2.118, 2.118, 2.118, 2.118, 2.119, 2.119], "ωB97M-V_bond_orders": [0.41, 0.41, 0.41, 0.41, 0.41, 0.41]}], "ωB97M-V_charges_e": {"Ru": 1.24, "NH₃, on average": 0.29}, "ωB97M-V_spin_on_the_centre": 1.03, "most_positive_proton": {"on": "N", "ωB97M-V_charge_e": 0.35, "B3LYP-D4_bond_length_Å": 1.027}, "ωB97M-V_levels_eV": {"highest filled": -10.002, "lowest empty": -1.387}, "ωB97M-V_dipole_D": 0.01, "ωB97M-V_SMD_solvation_energy_kJ_per_mol": -1793.8, "B3LYP-D4_zero_point_energy_kJ_per_mol": 622.9, "B3LYP-D4_symmetric_stretch_of_the_bonds_to_the_centre_cm⁻¹": 476, "symmetry_number": 24, "searched": {"relaxations by the learned potential": 792, "constitutions ranked by DFT": 4, "forms that DFT began to relax": 6}, "B3LYP-D4_harmonic_wavenumbers_cm⁻¹": "35i 13 96 98 102 122 168 170 201 203 209 213 229 252 259 437 439 440 447 449 476 676 686 713 746 750 754 760 781 785 809 814 815 1314 1316 1319 1337 1338 1354 1578 1580 1580 1584 1586 1590 1592 1593 1595 1595 1596 1608 3428 3429 3429 3430 3431 3433 3523 3523 3524 3524 3525 3526 3533 3534 3535 3536 3539 3539", "B3LYP-D4_atoms_Å": "Ru 0.000 0.000 0.000; N 0.529 -1.573 -1.317; H 0.836 -1.211 -2.227; H -0.246 -2.212 -1.518; H 1.303 -2.150 -0.971; N 1.725 1.076 -0.597; H 1.835 1.069 -1.618; H 1.702 2.065 -0.327; H 2.596 0.689 -0.220; N -0.530 1.573 1.316; H -0.822 1.212 2.232; H -1.315 2.139 0.978; H 0.240 2.223 1.504; N 1.114 -0.914 1.552; H 1.992 -0.428 1.762; H 1.360 -1.891 1.357; H 0.586 -0.931 2.432; N -1.116 0.913 -1.551; H -1.990 0.422 -1.766; H -1.369 1.887 -1.353; H -0.587 0.937 -2.431; N -1.725 -1.076 0.596; H -1.708 -2.062 0.314; H -1.830 -1.081 1.617; H -2.597 -0.681 0.229", "its_clusters_with_outer_waters": [{"hydrogen_bonds_given_to_the_outer_waters": 11, "hydrogen_bonds_taken_from_them": 0, "ωB97M-V_charge_on_them_e": 0.37, "B3LYP-D4_bonds_to_the_centre_Å": {"NH₃": [2.11, 2.116, 2.116, 2.119, 2.121, 2.121]}, "ωB97M-V_chemical_potential_less_that_with_no_outer_waters_kJ_per_mol": -2.2}], "the_first_cluster's_B3LYP-D4_atoms_Å": "Ru 0.000 0.000 0.000; N 0.576 -1.636 -1.202; H 0.911 -1.295 -2.119; H -0.200 -2.292 -1.379; H 1.348 -2.176 -0.803; N 1.625 1.167 -0.705; H 1.404 1.713 -1.541; H 1.914 1.835 0.021; H 2.451 0.608 -0.932; N -0.566 1.656 1.195; H -1.039 1.335 2.048; H -1.201 2.302 0.711; H 0.254 2.191 1.501; N 1.289 -0.750 1.509; H 1.398 -0.118 2.306; H 2.229 -0.914 1.122; H 0.970 -1.644 1.892; N -1.252 0.692 -1.559; H -2.066 0.082 -1.716; H -1.609 1.643 -1.392; H -0.743 0.726 -2.448; N -1.599 -1.117 0.820; H -1.509 -2.125 0.670; H -1.618 -0.959 1.838; H -2.517 -0.846 0.459; O 2.245 2.621 1.910; H 3.082 2.090 1.940; H 2.518 3.545 2.014; O 4.278 -0.487 -2.508; H 4.242 -0.642 -1.532; H 4.809 0.315 -2.619; O -2.226 3.394 -0.629; H -1.845 4.222 -0.961; H -3.177 3.571 -0.556; O 4.383 0.946 2.039; H 5.279 1.353 2.113; H 4.211 0.494 2.896; O 3.996 -0.986 0.179; H 4.517 -1.762 0.437; H 4.247 -0.276 0.826; O 1.246 1.214 4.160; H 2.041 0.669 4.345; H 1.530 1.817 3.438; O 3.594 -0.320 4.393; H 4.150 -0.227 5.184; H 3.460 -1.276 4.292; O 1.749 -0.366 -3.599; H 1.786 -0.852 -4.435; H 2.673 -0.392 -3.249; O -1.131 -0.091 3.648; H -1.709 0.027 4.415; H -0.279 0.346 3.892; O -1.845 -3.334 -1.488; H -1.932 -4.003 -2.183; H -2.510 -2.644 -1.710; O -3.571 -1.208 -1.973; H -4.310 -1.154 -1.347; H -3.988 -1.185 -2.849; O 6.888 2.075 2.233; H 6.887 3.041 2.144; H 7.497 1.769 1.542"}], "run_times": ["a search by a learned potential (OrbMol-v2, with a cheap continuum), with single points by B3LYP-D4 in C-PCM water in PySCF, 4 runs (27 to 28 atoms): 106 to 217 s each on 16 vCPUs (AMD EPYC, Intel Xeon).", "relaxation of the likeliest forms by B3LYP-D4 in C-PCM water, in PySCF, 4 runs (24 to 25 atoms): 540 to 1,459 s each on 8 vCPUs (AMD EPYC).", "a search by a learned potential (OrbMol-v2, with a cheap continuum), with single points and forces by B3LYP-D4 in C-PCM water in PySCF, 2 runs (27 to 28 atoms): 249 to 268 s each on 16 vCPUs (AMD EPYC, Intel Xeon).", "a search by a learned potential (OrbMol-v2, with a cheap continuum), with single points by B3LYP-D4 in C-PCM water in PySCF, 2 runs (3 to 4 atoms): 18 to 19 s each on 8 vCPUs (AMD EPYC, Intel Xeon).", "relaxation of the likeliest forms by B3LYP-D4 in C-PCM water, in PySCF, 2 runs (3 to 4 atoms): 17 to 23 s each on 4 vCPUs (AMD EPYC).", "vibrations by B3LYP-D4 in C-PCM water, in PySCF, 2 runs (3 to 4 atoms): 5 to 7 s each on 4 vCPUs (AMD EPYC).", "def2-TZVPD single points in PySCF, in four functionals in SMD water, and in ωB97M-V also in C-PCM and a vacuum, 8 runs (3 to 25 atoms): 11 to 612 s each on 4 vCPUs (AMD EPYC, Intel Xeon).", "vibrations by B3LYP-D4 in C-PCM water, in PySCF, 2 runs (24 to 25 atoms): 647 to 783 s each on 16 vCPUs (AMD EPYC).", "a search of outer waters by a learned potential (OrbMol-v2, with a cheap continuum), 5 runs (40 to 61 atoms): 514 to 1,251 s each on 32 vCPUs (AMD EPYC).", "relaxation with outer waters by B3LYP-D4 in C-PCM water, in PySCF, 5 runs (40 to 61 atoms): 252 to 2,097 s each on 16 vCPUs (AMD EPYC).", "vibrations with outer waters by B3LYP-D4 in C-PCM water, in PySCF, 11 runs (40 to 61 atoms): 763 to 2,420 s each on 32 vCPUs (AMD EPYC, Intel Xeon).", "def2-TZVPD single points in PySCF, in three functionals in SMD water, 2 runs (60 to 61 atoms): 1,735 to 2,302 s each on 16 vCPUs (AMD EPYC, Intel Xeon).", "def2-TZVPD single points in PySCF, in three functionals in SMD water, 3 runs (40 atoms): 663 to 699 s each on 8 vCPUs (AMD EPYC)."]}